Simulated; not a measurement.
{"material": "amorphous As₂₈Ge₂₆Se₂₈Te₁₈", "nominal_atomic_percent": {"As": 28.0, "Ge": 26.0, "Se": 28.0, "Te": 18.0}, "how_its_cells_were_made": "A learned potential (a NEP) cooled 6 melts of about 100 atoms (starting temperature 1200 K) at 0.7 K/ps, under 0.3 GPa, and another, PET-MAD, annealed them. VASP, in r²SCAN+rVV10 without spin, then relaxed each glass's atoms and volume at 0 K. The melts were cooled under a load, which was chosen to bring six trial glasses near their measured densities. So fast a quench leaves more disorder than a real glass has, and the composition may really crystallise or unmix.", "cell": "Number 5 of 6. One cell's values scatter about the glass's.", "atoms_in_the_cell": {"As": 28, "Ge": 26, "Se": 28, "Te": 18}, "structure": {"method": "A learned potential's quench, last relaxed in r²SCAN+rVV10 by our DFT code.", "cubic_cell_side_angstrom": 14.225, "positions_angstrom": {"As": [[11.52, 14.08, 8.67], [7.14, 6.88, 6.65], [2.79, 0.13, 13.32], [3.84, 1.56, 5.79], [2.34, 1.9, 1.94], [12.81, 8.17, 9.22], [11.7, 13.27, 1.42], [12.64, 2.03, 9.06], [5.19, 6.05, 2.51], [3.28, 5.15, 1.22], [7.64, 7.7, 10.68], [4.26, 2.92, 0.72], [7.02, 12.49, 3.75], [12.65, 2.7, 6.67], [8.53, 8.9, 2.63], [2.66, 9.01, 1.19], [9.04, 6.03, 4.17], [11.67, 9.44, 7.35], [8.25, 11.28, 1.83], [11.06, 8.86, 2.44], [2.0, 4.07, 3.1], [12.11, 13.24, 6.4], [13.9, 0.7, 5.91], [4.7, 11.05, 11.31], [0.32, 11.3, 13.91], [13.36, 11.34, 7.45], [8.31, 7.85, 0.34], [5.39, 7.9, 11.88]], "Ge": [[0.61, 11.14, 5.55], [6.93, 5.8, 0.73], [9.78, 4.71, 2.24], [3.82, 3.83, 4.73], [0.48, 2.6, 12.37], [7.89, 13.12, 8.79], [2.63, 12.56, 3.84], [5.06, 8.06, 6.19], [1.33, 3.51, 8.72], [3.79, 0.54, 3.46], [12.34, 3.82, 0.45], [3.3, 13.06, 11.2], [6.56, 6.3, 8.97], [7.66, 9.61, 9.07], [1.84, 7.07, 9.87], [5.56, 10.8, 8.94], [10.13, 0.85, 12.99], [6.79, 4.0, 6.56], [2.96, 10.07, 3.42], [3.93, 5.99, 8.79], [10.19, 12.16, 3.04], [11.83, 3.43, 2.85], [6.72, 13.97, 10.81], [0.66, 10.39, 11.6], [9.7, 3.87, 9.92], [11.32, 6.99, 4.12]], "Se": [[8.03, 3.67, 1.03], [1.37, 9.01, 4.84], [5.9, 3.99, 3.59], [4.0, 9.23, 8.0], [11.37, 10.47, 4.21], [3.68, 3.61, 8.95], [8.23, 9.01, 6.83], [0.45, 0.16, 13.27], [4.6, 0.36, 9.87], [0.78, 8.48, 8.28], [1.43, 12.1, 10.04], [0.71, 1.25, 9.17], [9.76, 0.46, 1.07], [2.52, 12.4, 6.25], [0.36, 4.26, 0.01], [7.17, 3.99, 9.18], [9.06, 13.63, 4.48], [13.03, 5.36, 3.65], [9.33, 11.29, 9.37], [11.03, 5.91, 0.55], [0.4, 4.09, 6.58], [12.65, 9.94, 10.91], [0.23, 12.38, 3.49], [6.56, 12.16, 12.34], [11.74, 2.63, 12.65], [6.12, 12.46, 7.32], [12.6, 7.63, 6.02], [2.11, 8.45, 11.81]], "Te": [[5.79, 5.38, 12.64], [10.27, 6.18, 8.71], [6.44, 1.41, 5.98], [5.41, 9.51, 4.1], [5.91, 14.2, 2.06], [3.35, 2.64, 12.47], [6.06, 9.09, 14.11], [2.99, 11.44, 0.22], [10.31, 5.96, 11.49], [3.16, 6.17, 6.17], [11.2, 11.24, 13.98], [11.31, 13.04, 11.84], [0.05, 9.0, 0.92], [13.15, 1.21, 3.41], [0.23, 5.06, 10.5], [9.33, 3.9, 5.66], [9.26, 0.95, 7.94], [7.79, 1.75, 12.11]]}}, "density": {"method": "The volume that VASP's r²SCAN+rVV10 gave after the learned potential's quench.", "known_error": "It was about 4% under the measured density in 32 chalcogenide glasses and films.", "g_per_cm3": 4.9}, "thermal_conductivity": {"method": "Calculated by the harmonic theory of Allen and Feldman, in r²SCAN+rVV10 without spin, by our plane-wave PAW DFT code. That relaxed the cell's atoms again at its volume, to 0.003 eV/Å, and found its force constants by perturbation theory, at 300 eV and Γ. They were interpolated to 4×4×4 wavevectors, with the long-ranged forces of the Born charges. A mode's diffusivity sums its couplings to the others by the heat flux, and we gave that sum's delta function a Gaussian's standard deviation of 0.4 meV, which is four spacings of the lower half of the modes. The modes have Bose–Einstein statistics, and the structure is frozen at every temperature. Anharmonicity, the long free paths of sound waves, any electrons' heat and a film's interfaces are left out.", "known_error": "It usually reads low, and it failed its check on changes. For about 35 chalcogenide glasses and films at room temperature, it gave a median of about 0.75 of the measured value, and 0.6 to 1.15 for eight in ten. Most bulk selenides read about 0.7, as did Ge₂Sb₂Te₅, the best-measured film, while one laboratory's films and two Te-rich glasses mostly read high. It followed the changes among bulk Ge–Ga–Se glasses, but among like tellurides it did worse than assuming none. Other temperatures are unchecked, and many such glasses soften or crystallise below 600 K.", "at_300_k_w_per_m_k": 0.15, "along_x_y_and_z_at_300_k_w_per_m_k": [0.137, 0.178, 0.136], "by_temperature_w_per_m_k": {"100 K": 0.136, "150 K": 0.144, "200 K": 0.148, "250 K": 0.149, "300 K": 0.15, "400 K": 0.151, "500 K": 0.152, "600 K": 0.152}}, "dielectric_response": {"method": "Perturbation theory in r²SCAN+rVV10 by our DFT code, on one shifted k-point, with the ions' part from the harmonic modes at Γ. One soft mode can dominate that part in a cell.", "known_error": "These weren't checked against measurements, and defect levels in a quenched cell's gap can inflate them. In 99 chalcogenide cells the electronic constant was a median 6% above that of a method in VASP, and the static one 9%. In this cell, the program warned that the k-points may be too few for this response.", "electronic_dielectric_constant": 12.0, "static_dielectric_constant": 16.5, "mean_born_charges_e": {"As": 0.43, "Ge": 2.06, "Se": -1.7, "Te": -1.0}}, "run_times": ["r²SCAN+rVV10 relaxation, perturbation theory with a field and Allen–Feldman sums in our DFT code (100 atoms): 1,113 s on 16 vCPUs (AMD EPYC)."]}